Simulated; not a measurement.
{"formula": "Sr6Au2N", "space_group": "P2_1/c", "property": "plasma frequency and Fermi velocity", "method": {"name": "r²SCAN", "program": "The DFT code and BoltzTraP2 26.3.1", "known_error": "In our tests on 28 metals, its plasma frequencies missed the measured ones by 13% in the median and were mostly too high, most of all in the magnets Fe and FeSn, at 1.7 and 2.6 times the measured."}, "notes": ["BoltzTraP2 interpolated the bands from 708 irreducible k-points. The sums over the Fermi surface are at 300 K, without spin–orbit coupling. The plasma frequency is Drude's, unscreened. All electrons are taken to have one mean free path λ, which isn't calculated. Correlations that make electrons heavier are left out."], "values": {"plasma_frequency_eV": 2.08, "rms_fermi_velocity_1e5_m_per_s": 3.25, "resistivity_times_mean_free_path_1e-16_ohm_m2": 39.4, "lowest_plasma_frequency_eV": 1.93, "highest_plasma_frequency_eV": 2.16, "resistivity_times_mean_free_path_along_best_axis_1e-16_ohm_m2": 36.8, "resistivity_times_mean_free_path_along_worst_axis_1e-16_ohm_m2": 44.9}, "structure": {"cell": {"a": 7.289, "b": 8.057, "c": 12.506, "beta": 124.14}, "sites": [["Sr", "4e", 0.1138, 0.0351, 0.2342], ["Sr", "4e", 0.2128, 0.7109, 0.0593], ["Sr", "4e", 0.3533, 0.1615, 0.0566], ["Au", "4e", 0.2907, 0.1017, 0.7528], ["N", "2a", 0, 0, 0]], "relaxed_in": "r²SCAN", "starting_structure": "a calculated one from the Alexandria database"}, "ground_state": {"method": "r²SCAN", "program": "dft", "energy_above_hull_meV_per_atom": 7, "magnetic_order": "none"}, "notes_on_the_results": {"notes": ["The plasma frequency is 2.16 eV at 11° from c, 2.15 along b and 1.93 at 11° from the normal to the bc plane, with a root mean square of 2.08. On their own k-mesh, these sums have 0.53 states per eV and atom at the Fermi level.", "The resistivity times λ is 36.8 × 10⁻¹⁶ Ω m² at 9° from c, 37.4 along b and 44.9 at 9° from the normal to the bc plane, with a harmonic mean of 39.4."]}, "run_times": {"this_property": ["r²SCAN single point with band energies, 7 runs (18 atoms, 72 k-points): from 21 s (bands at 42 k-points) to 1.9 min (bands at 708 k-points) on 16 vCPUs (AMD EPYC), summing to 6.2 min.", "BoltzTraP2, band interpolation and Boltzmann transport, 4 runs (18 atoms, 8 bands): from 2 s (42 irreducible k-points) to 3 s (708 irreducible k-points) on 4 vCPUs (Intel Xeon), summing to 9 s.", "Together these used 1.7 vCPU-hours."]}}